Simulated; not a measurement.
{"formula": "Mg12In5Bi2", "space_group": "C2/m", "property": "relaxed structure and formation energy", "method": {"name": "r²SCAN", "program": "dft", "known_error": "On alloys and other crystals with few anions or none in our tests, it missed measured formation enthalpies by 0.05 eV per atom and volumes by 1.5% on average. Its competing phases and elements may have used any of our builds. Put on one zero, their energies agreed within 0.13 meV per atom in nine of ten, but about one magnetic run in fifty ended in another state."}, "notes": ["A learned potential took the relaxation's first steps, and DFT finished it. No distortion of lower symmetry was looked for, except any that an order of spins or orbitals brings, so the crystal may be unstable against one.", "The values with spin–orbit coupling rest on a further run, with no atom moved. All the others leave it out.", "The hull is built from a list of measured and predicted phases of these elements, in the same method. Most of those were relaxed by a learned potential and then loosely by DFT, which in a few left the potential's cell as it was.", "Without spin–orbit coupling, which lowers free atoms of Tl, Pb, Bi and Po, the cohesive energy is too high.", "The states at the Fermi level are averaged over about 0.1 eV.", "A label such as Mg1 counts that element's sites, in the structure's order.", "The formation energy is relative to hcp Mg, tetragonal In and rhombohedral Bi.", "Our list of phases has no other structure of this formula, so none was compared."], "structure": {"cell": {"a": 14.352, "b": 9.171, "c": 7.055, "beta": 94.32}, "sites": [["Mg", "4i", 0.1347, 0, 0.3832], ["Mg", "4i", 0.4605, 0, 0.234], ["Mg", "8j", 0.1057, 0.2765, 0.097], ["Mg", "8j", 0.1954, 0.2616, 0.6906], ["In", "2a", 0, 0, 0], ["In", "4i", 0.2404, 0, 0.0257], ["In", "4i", 0.3132, 0, 0.6252], ["Bi", "4h", 0, 0.2332, 0.5]], "relaxed_in": "r²SCAN", "before_relaxation": {"source": "a calculated one from the Alexandria database", "space_group": "C2/m", "cell": {"a": 14.51, "b": 9.213, "c": 7.085, "beta": 94.11}, "sites": [["Mg", "4i", 0.1391, 0, 0.3839], ["Mg", "4i", 0.4563, 0, 0.2298], ["Mg", "8j", 0.1037, 0.2767, 0.0987], ["Mg", "8j", 0.1965, 0.2528, 0.6984], ["In", "2a", 0, 0, 0], ["In", "4i", 0.2408, 0, 0.0201], ["In", "4i", 0.3235, 0, 0.6096], ["Bi", "4h", 0, 0.2293, 0.5]]}}, "values": {"formation_energy_eV_per_atom": -0.073, "energy_above_hull_meV_per_atom": 108, "cohesive_energy_eV_per_atom": 2.03, "band_gap_eV": 0.0, "states_at_fermi_level_per_eV_per_atom": 0.39, "unenhanced_sommerfeld_coefficient_mJ_per_K2_per_mol_of_atoms": 0.91, "density_g_per_cm3": 4.6, "volume_Å3_per_atom": 24.37, "magnetic_order": "none", "formation_energy_with_spin_orbit_eV_per_atom": -0.071, "band_gap_with_spin_orbit_eV": 0.0, "states_at_fermi_level_with_spin_orbit_per_eV_per_atom": 0.38, "dimensions_of_bonding": 3, "is_polar": false, "nearest_neighbours_Å": {"Mg–In": 2.97, "Mg–Bi": 3.03}, "neighbours": {"Mg1": "3 In (1 at 2.97, 1 at 3.04 and 1 at 3.20 Å), 2 Bi at 3.04 Å and 6 Mg (2 at 3.25, 2 at 3.31 and 2 at 3.35 Å)", "Mg2": "2 Bi at 3.11 Å, 7 Mg (2 at 3.13, 4 at 3.20 and 1 at 3.57 Å) and 3 In (1 at 3.32, 1 at 3.38 and 1 at 3.60 Å)", "Mg3": "4 In (2 at 3.01, 1 at 3.18 and 1 at 3.25 Å), 6 Mg at 3.13 to 3.25 Å and 1 Bi at 3.35 Å", "Mg4": "4 In at 2.99 to 3.40 Å, 1 Bi at 3.03 Å and 6 Mg at 3.14 to 3.35 Å", "In1": "6 Mg (4 at 3.01 and 2 at 3.20 Å) and 2 In at 3.44 Å", "In2": "10 Mg at 3.04 to 3.40 Å and 2 In at 3.09 and 3.44 Å [distorted cuboctahedron]", "In3": "9 Mg at 2.97 to 3.60 Å and 1 In at 3.09 Å", "Bi": "8 Mg at 3.03 to 3.35 Å"}, "shortest_distances_of_other_pairs_Å": {"In–Bi": 3.78}, "lowest_mixture_of_other_formulas": [{"formula": "Mg2In", "space_group": "P-62m", "share_of_atoms": 0.632, "formation_energy_eV_per_atom": -0.13, "structure_is_from": "the Materials Project"}, {"formula": "Mg3Bi2", "space_group": "Ia-3", "share_of_atoms": 0.263, "formation_energy_eV_per_atom": -0.324, "structure_is_from": "the Materials Project"}, {"formula": "MgIn", "space_group": "P4/mmm", "share_of_atoms": 0.105, "formation_energy_eV_per_atom": -0.136, "structure_is_from": "the Materials Project"}], "energy_above_that_mixture_meV_per_atom": 108}, "notes_on_the_results": {"notes": ["No moments survive from a start with parallel spins."]}, "run_times": {"relaxation_and_ground_state": ["The learned potential PET-MAD, first guess at the structure, which DFT may not use (19 atoms): 18 s on 4 vCPUs (Intel Xeon).", "r²SCAN single point (19 atoms, 24 k-points, spin-polarised): 57 s on 4 vCPUs (Intel Xeon).", "r²SCAN single point, 3 runs (19 atoms): from 9 s (72 k-points, light settings) to 21 s (192 k-points) on 16 vCPUs (Intel Xeon), summing to 44 s.", "r²SCAN relaxation, 2 runs (19 atoms, 6 steps): 42 s (90 k-points) and 75 s (192 k-points) on 16 vCPUs (Intel Xeon).", "r²SCAN single point with band energies (19 atoms, 105 k-points, bands at 155 k-points): 46 s on 16 vCPUs (Intel Xeon).", "r²SCAN single point with density of states (19 atoms, 50 k-points, 400-point k-mesh for the density of states): 24 s on 16 vCPUs (Intel Xeon).", "r²SCAN+SOC single point with density of states (19 atoms, 50 k-points, 400-point k-mesh for the density of states): 96 s on 16 vCPUs (Intel Xeon).", "Together these used 92 vCPU-minutes."]}}